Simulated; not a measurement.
{"formula": "Y2ScPt7P3", "space_group": "I-4m2", "property": "optical response and colour of a metal", "method": {"name": "r²SCAN", "program": "dft", "known_error": "In our tests on 21 metals, its reflectance near 633 nm missed the measured one by 4 percentage points in the median, but by 19 to 28 in copper, TiN and AuAl₂, and in an earlier test by 38 in VN."}, "notes": ["The spectrum is that of independent particles, without local fields or spin–orbit coupling. The free electrons' damping isn't calculated, but taken as 0.1 eV. The transitions between bands are smeared by 0.1 eV, and their lifetimes, which would smooth peaks and dips, are left out.", "A reflectance is a flat surface's at normal incidence, and the colour is that of its mirror reflection in daylight. They and ε are means over polarisations. The film is free-standing and has that mean ε, and the sunlight is AM1.5G. The sphere is far smaller than the wavelength, and a value for a range is a mean over photon energy.", "The lowest plasmon is taken as the first energy at which ε₁ rises through zero with an ε₂ under 2, or under 5 if that zero is sharp. The strongest peak of energy loss can lie far higher. Over 8 eV ε₁ often grazes zero, so the plasmon can be many eV wide, and another zero could have counted. Its energy hasn't been tested against measurement."], "values": {"unscreened_plasma_energy_of_free_electrons_eV": 3.22, "least_unscreened_plasma_energy_over_polarisations_eV": 1.95, "polarisation_of_plasmon_and_onset": "across c", "lowest_plasmon_eV": 14.39, "interband_onset_eV": null, "reflectance_percent": {"450 nm": 47, "550 nm": 52, "633 nm": 51, "650 nm": 51}, "permittivity_at_633_nm": {"ε1": 7.9, "ε2": 22}, "interband_ε2": {"0.5 eV": 26, "0.75 eV": 19, "1 eV": 22, "1.25 eV": 28, "1.5 eV": 23, "2 eV": 23, "3 eV": 12, "5 eV": 9.4}, "colour_CIELAB": {"L*": 77, "a*": -2, "b*": 4, "C*": 5}, "sunlight_absorbed_by_an_opaque_piece_percent": 48, "daylight_through_a_10_nm_film_percent": 21, "width_of_hyperbolic_range_eV": 0.0, "absorption_of_a_small_sphere_in_water_um2_per_um3": {"400 to 700 nm": 14, "700 to 1350 nm": 4.7}, "mean_interband_ε2_from_800_to_2500_nm": 23}, "structure": {"cell": {"a": 4.063, "c": 26.842}, "sites": [["Y", "4e", 0, 0, 0.167], ["Sc", "2a", 0, 0, 0], ["Pt", "2b", 0, 0, 0.5], ["Pt", "4e", 0, 0, 0.291], ["Pt", "4f", 0, 0.5, 0.0747], ["Pt", "4f", 0, 0.5, 0.5753], ["P", "2c", 0, 0.5, 0.25], ["P", "4e", 0, 0, 0.3775]], "relaxed_in": "r²SCAN", "starting_structure": "a calculated one, made by putting other elements into a structure from the Materials Project or the Crystallography Open Database and relaxing it with the learned potential PET-OMat"}, "ground_state": {"method": "r²SCAN", "program": "dft", "energy_above_hull_meV_per_atom": 0, "magnetic_order": "none"}, "notes_on_the_results": {"notes": ["The free electrons' plasma energy is 3.22 eV (3.7 across c and 1.9 along c). The plasmon is given for light polarised across c, where the crystal conducts best. That polarisation's ε₁ first rises through zero at 0.79 eV, but with an ε₂ of 19 that is too damped to count as a plasmon. The lowest zero that is sharp, or has little loss, is the plasmon at 14.39 eV.", "Up to 8 eV, the mean ε₂ of the transitions between bands has a local peak of 28 at 1.2 eV. For light polarised across c, the ε₂ of the transitions between bands is already over 1 at 0.3 eV, the lowest energy that is looked at, so no onset is given. A clear window, in which it stays under 1 just above the plasmon, is looked for only where the plasmon lies under 5 eV.", "The absorption of a small sphere of it in water has no strong, clear peak between 0.5 and 5 eV, but rises to 51 μm² per μm³ by 5 eV. The sphere's plasmon needs ε₁ near −3.5 and a small ε₂.", "From 4.35 eV to 5.01 eV, ε₁ is negative for one polarisation and positive for another, and that is the widest of several such stretches. But to count as hyperbolic it has to be larger in size than ε₂ in both, and no such range is 0.05 eV wide. Within that stretch it comes nearest at 4.72 eV, where ε is 1.2 + 10i across c and −1.2 + 9.3i along c."]}, "run_times": {"this_property": ["r²SCAN single point with independent-particle optics (13 atoms, 256 k-points, 128-point k-mesh for the optics, 206 bands, k·p interpolation between the k-points): 2.1 min on 4 vCPUs (AMD EPYC)."]}}